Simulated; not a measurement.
{"fragment": "BH", "formula": "BH", "face": "Rh(111)", "about": "Part of a network of reactions for the thermal atomic layer deposition of Rh on itself. The slab was cut from the crystal at rev-vdW-DF2's lattice (a = 3.811 Å), and is 6.6 Å thick, with its lowest 50% of atoms held. In rev-vdW-DF2's tests of this slab with Cl, CO and an adatom, a finer k-mesh than the energies' moved an energy of adsorption by up to 0.01 eV (0.6%), a wider cell (where the site was the same) by 0.04 eV (2.1%), and more held layers by 0.06 eV (3.0%), where the percentages are of those energies' mean size. The clean slab has no moment in rev-vdW-DF2, but r²SCAN+rVV10 has a magnetic state that is 3 meV an atom lower, which isn't used.", "method": "Plane-wave PAW DFT. rev-vdW-DF2 made the structures and vibrations, from starts that learned potentials proposed, and r²SCAN+rVV10, optB88-vdW and RPBE are single points on those structures. optB88-vdW is close kin to rev-vdW-DF2, so their agreement shows little, and RPBE has no dispersion, so it binds large fragments too weakly. A star marks what is adsorbed. Each fragment is alone in its cell on a clean face, where a film that grows is crowded and rough. Energies are electronic, with no zero-point energy unless they say so. The slab is Rh64, with its lowest 32 atoms held, in a cell of 1.01 nm² by 22.5 Å, with a dipole correction. Its k-mesh is 2×2 shifted for structures and 3×3 shifted for energies, which are extrapolated from a Gaussian smearing of 0.2 eV. Each energy had a search for lower electronic states. rev-vdW-DF2's also tested for a magnet, and the other methods have spin only where it found one. Free molecules and solids were relaxed in rev-vdW-DF2 too, in cells and meshes of their own, and each method has one cutoff for them and the slab. Atoms count as bonded within 1.22 times the sum of their covalent radii plus 0.1 Å, and hollows of different stacking aren't told apart. Wavenumbers are with the slab held still, so by the reduced mass the stretch of a bond to one of its atoms is too low, by up to about half where that atom is much the lighter.", "search": "The learned potential PET-MAD relaxed 32 starts, which were made by docking it at random sites. It then tried 16 changes to the lowest. Another learned potential relaxed 48 more starts. DFT relaxed 2 of the proposed structures.", "known_errors": ["Against 9 binding energies of H, O and small molecules on Ru, Rh and Ir, derived from measurements, the mean absolute error was 0.33 eV (29% of the mean size) in rev-vdW-DF2, 0.49 (43%) in r²SCAN+rVV10, 0.33 (29%) in optB88-vdW and 0.29 (25%) in RPBE. In rev-vdW-DF2, all of them were too strong. RPBE's error is mostly that of NH₃ and two alkanes, which it binds too weakly or not at all. In rev-vdW-DF2, 7 differences between them of over 0.2 eV (0.61 on average) were 25% off, and 100% had the right sign. So rev-vdW-DF2 missed our pass mark (0.2 eV and 25%, with differences under 50% off and 85% right in sign). Trends between faces are barely tested. No measured case had a halogen, a precursor or a large ligand, or was on Mo or a compound.", "A random 75 early fragments were searched again, about three times as hard and from another seed. In rev-vdW-DF2 that found a state over 0.1 eV lower (3% of a mean formation energy) in 6 of them, by at most 0.8 eV. The larger ones among them had had about 50 to 65 starts on PET-MAD, where later ones have 112."], "formation_energy_eV": {"reaction": "BH3(g) → BH* + H2(g)", "rev-vdW-DF2": -1.96, "r²SCAN+rVV10": -2.1, "optB88-vdW": -1.84, "RPBE": -1.61, "range": "0.49 eV, 26% of their mean size (0.26 eV without RPBE)", "signs": "agree"}, "in_rev-vdW-DF2": {"bonded": "B to 3 Rh", "bonds_to_the_slab_Å": {"B1–Rh(s)": [2.07, 2.07, 2.07]}, "own_bonds_Å": {"B1–H2": 1.21}, "bader_charge_e": 0.23, "bader_charges_e": {"B1": 0.77, "H2": -0.54}, "work_function_eV": {"clean": 5.43, "with_it": 5.47}, "d_band_centre_of_the_bonded_atoms_when_clean_eV": -1.77, "largest_move_of_a_slab_atom_Å": 0.08, "wavenumbers_cm-1": "321 325 521 524 530 2502", "poses_and_their_eV_above_it_on_the_structures_mesh": [["B to 3 Rh", 0.0], ["B to 3 Rh", 0.1]], "structure_Å": "B1 0.00 0.00 1.36; H2 0.00 0.01 2.56; Rh(s) -1.40 -0.80 0.06; Rh(s) 1.39 -0.80 0.06; Rh(s) -0.01 1.61 0.06"}, "run_times": ["a search for a fragment's poses with the learned potential PET-MAD (66 atoms): 130 s on 16 vCPUs (AMD EPYC).", "relaxations with a learned potential, and not DFT (66 atoms): 6 s on one shared H100.", "rev-vdW-DF2 relaxation of a slab, 3 runs (64 to 66 atoms): 27 to 69 s each on 16 vCPUs (AMD EPYC).", "rev-vdW-DF2 single point on a slab, with a search for lower electronic states, 3 runs (64 to 66 atoms): 21 to 467 s each on 16 vCPUs (AMD EPYC).", "r²SCAN+rVV10 single point on a slab, with a search for lower electronic states, 2 runs (64 to 66 atoms): 103 to 205 s each on 16 vCPUs (AMD EPYC).", "optB88-vdW single point on a slab, with a search for lower electronic states, 2 runs (64 to 66 atoms): 43 to 56 s each on 16 vCPUs (AMD EPYC).", "RPBE single point on a slab, with a search for lower electronic states, 2 runs (64 to 66 atoms): 26 to 32 s each on 16 vCPUs (AMD EPYC).", "rev-vdW-DF2 force constants of an adsorbate by finite differences in the DFT code (66 atoms): 247 s on 16 vCPUs (AMD EPYC)."]}